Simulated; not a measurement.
{"formula": "LiMg2In3", "space_group": "Cmmm", "property": "optical response and colour of a metal", "method": {"name": "r²SCAN", "program": "dft", "known_error": "In our tests on 21 metals, its reflectance near 633 nm missed the measured one by 4 percentage points in the median, but by 19 to 28 in copper, TiN and AuAl₂, and in an earlier test by 38 in VN."}, "notes": ["The spectrum is that of independent particles, without local fields or spin–orbit coupling. The free electrons' damping isn't calculated, but taken as 0.1 eV. The transitions between bands are smeared by 0.1 eV, and their lifetimes, which would smooth peaks and dips, are left out.", "A reflectance is a flat surface's at normal incidence, and the colour is that of its mirror reflection in daylight. They and ε are means over polarisations. The film is free-standing and has that mean ε, and the sunlight is AM1.5G. The sphere is far smaller than the wavelength, and a value for a range is a mean over photon energy. The dip is the lowest clear local minimum from 390 to 750 nm, and its place is only rough.", "The lowest plasmon is taken as the first energy at which ε₁ rises through zero with an ε₂ under 2, or under 5 if that zero is sharp. The strongest peak of energy loss can lie far higher. Over 8 eV ε₁ often grazes zero, so the plasmon can be many eV wide, and another zero could have counted. Its energy hasn't been tested against measurement."], "structure": {"cell": {"a": 4.482, "b": 13.448, "c": 8.706}, "sites": [["Li", "4i", 0, 0.3331, 0], ["Mg", "2a", 0, 0, 0], ["Mg", "2d", 0, 0, 0.5], ["Mg", "4j", 0, 0.3335, 0.5], ["In", "4l", 0, 0.5, 0.2478], ["In", "8n", 0, 0.1679, 0.245]], "relaxed_in": "r²SCAN", "starting_structure": "a calculated one from the Alexandria database"}, "values": {"unscreened_plasma_energy_of_free_electrons_eV": 7.99, "least_unscreened_plasma_energy_over_polarisations_eV": 7.4, "polarisation_of_plasmon_and_onset": "along a", "lowest_plasmon_eV": 11.44, "interband_onset_eV": null, "reflectance_percent": {"450 nm": 75, "550 nm": 70, "633 nm": 66, "650 nm": 66}, "permittivity_at_633_nm": {"ε1": -16, "ε2": 17}, "dip_in_reflectance": {"wavelength_nm": 650, "reflectance_percent": 65}, "interband_ε2": {"0.5 eV": 52, "0.75 eV": 19, "1 eV": 13, "1.25 eV": 26, "1.5 eV": 22, "2 eV": 17, "3 eV": 11, "5 eV": 1.4}, "plasmonic_quality_−ε1/ε2_at_633_nm": 0.91, "colour_CIELAB": {"L*": 87, "a*": -2, "b*": -4, "C*": 5}, "sunlight_absorbed_by_an_opaque_piece_percent": 20, "daylight_through_a_10_nm_film_percent": 21, "width_of_hyperbolic_range_eV": 0.0, "absorption_of_a_small_sphere_in_water_um2_per_um3": {"400 to 700 nm": 9.8, "700 to 1350 nm": 2.7}, "mean_interband_ε2_from_800_to_2500_nm": 23}, "ground_state": {"method": "r²SCAN", "program": "dft", "energy_above_hull_meV_per_atom": 10, "magnetic_order": "none"}, "notes_on_the_results": {"notes": ["The free electrons' plasma energy is 7.99 eV (8.5 along a, 8.1 along b and 7.4 along c). The plasmon is given for light polarised along a, where the crystal conducts best. With the transitions between bands, the lowest plasmon lies at 11.44 eV, where that polarisation's ε₁ rises through zero and ε₂, with the free electrons' part, is 0.10.", "Up to 8 eV, the mean ε₂ of the transitions between bands has local peaks of 32 at 1.4 eV and 18 at 2.4 eV. For light polarised along a, the ε₂ of the transitions between bands is already over 1 at 0.3 eV, the lowest energy that is looked at, so no onset is given. A clear window, in which it stays under 1 just above the plasmon, is looked for only where the plasmon lies under 5 eV.", "At 633 nm, by axis, ε is −24 + 20i along a, −24 + 21i along b and 1.3 + 9.9i along c. Depending on the polarisation, it reflects 79% along a, 79% along b and 40% along c, a contrast of 39 points.", "Between 0.5 and 5 eV, a small sphere of it in water absorbs with its most prominent peak at 1.82 eV, where its cross-section for each volume is 14 μm² per μm³ and ε is −3.9 + 5.9i for the polarisation that absorbs most. By 5 eV that cross-section has risen further, to 107. The sphere's plasmon needs ε₁ near −3.5 and a small ε₂.", "From 1.91 eV to 2.43 eV, ε₁ is negative for one polarisation and positive for another. But to count as hyperbolic it has to be larger in size than ε₂ in both, and no such range is 0.05 eV wide. Within that stretch it comes nearest at 2.20 eV, where ε is −23 + 16i along a, −24 + 16i along b and 8.0 + 16i along c."]}, "run_times": {"this_property": ["r²SCAN single point with independent-particle optics (12 atoms, 240 k-points, 60-point k-mesh for the optics, 141 bands, k·p interpolation between the k-points): 1.7 min on 4 vCPUs (AMD EPYC)."]}}